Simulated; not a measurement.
{"formula": "LiBaClF2", "space_group": "Cmcm", "property": "effective masses", "method": {"name": "r²SCAN without spin–orbit coupling or phonons, as the bare bands' conductivity masses, averaged over each edge's carriers at 300 K", "program": "The DFT code and BoltzTraP2 26.3.1", "known_error": "We have no test on bands as narrow as its holes', whose masses depend strongly on the functional, and whose real carriers often hop as small polarons, while in our tests the electrons' masses of 12 semiconductors were 8% off HSE06's."}, "notes": ["A carrier's mass is the harmonic mean over directions.", "The distance to the next band is the least at one k-point, among the states within 0.1 eV of the edge.", "Values are capped at 50 mₑ. A heavier mass is only rough, and the interpolation's noise can make it far too light.", "The remaining notes are on the crystal's structure and ground state.", "The gap of a halide in r²SCAN is typically 25 to 35% too narrow, by our tests."], "values": {"electron_mass_mₑ": 0.6, "electron_masses_by_direction_mₑ": {"along a": 0.49, "along c": 0.67, "along b": 0.68}, "electron_density_of_states_mass_mₑ": 0.69, "effective_density_of_conduction_states_at_300_K_per_cm3": 1.4e+19, "conduction_bottom_at": "Γ", "distance_to_the_next_conduction_band_eV": 0.28, "hole_mass_mₑ": 4.3, "hole_masses_by_direction_mₑ": {"along c": 1.5, "along b": "over 50", "along a": "over 50"}, "hole_density_of_states_mass_mₑ": 10, "effective_density_of_valence_states_at_300_K_per_cm3": 8.5e+20, "valence_top_at": "Γ", "distance_to_the_next_valence_band_eV": 0.13}, "structure": {"cell": {"a": 4.122, "b": 11.507, "c": 7.577}, "sites": [["Li", "4a", 0, 0, 0], ["Ba", "4c", 0, 0.2744, 0.25], ["Cl", "4c", 0, 0.5503, 0.25], ["F", "8f", 0, 0.1554, 0.5535]], "relaxed_in": "r²SCAN", "starting_structure": "a calculated one from the Alexandria database"}, "ground_state": {"method": "r²SCAN", "program": "dft", "energy_above_hull_meV_per_atom": 62, "magnetic_order": "none"}, "notes_on_the_results": {"notes": ["Holes, whose edge lies at Γ: 1.48 mₑ along c, 72 along b and 120 along a, with a harmonic mean of 4.31. Their density-of-states mass, with all bands and valleys, is 10.4 mₑ. At the edge's own wavevector, the next band lies 0.22 eV lower. Among the states within 0.1 eV of the edge, that vertical distance falls to about 0.13 eV."]}, "run_times": {"this_property": ["r²SCAN single point with band energies (10 atoms, 48 k-points, bands at 60 k-points): 9 s on 4 vCPUs (Intel Xeon).", "r²SCAN single point with band energies, 4 runs (10 atoms, 48 k-points): from 6 s (bands at 251 k-points) to 9 s (bands at 320 k-points) on 16 vCPUs (Intel Xeon), summing to 31 s.", "BoltzTraP2, band interpolation and Boltzmann transport (10 atoms, 7 bands, 559 irreducible k-points): 11 s on 4 vCPUs (AMD EPYC).", "Together these used 9.6 vCPU-minutes."]}}